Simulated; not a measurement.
{"formula": "Ca6AlSb2", "space_group": "P-62m", "property": "electric field gradients and quadrupole couplings", "method": {"name": "r²SCAN+rVV10", "program": "dft", "known_error": "In our tests on 74 crystals, none a known magnet or with a U, 83 quadrupole couplings lay typically 10% from the measured ones, but small ones can be far off, and in four salts with nearly degenerate d orbitals Fe's Mössbauer splittings were mostly 1.6 to 3 times too large."}, "notes": ["The gradients are for atoms at rest. Vzz is the tensor's principal value of largest size. A coupling is the size of eQVzz/h, for the isotope's tabulated quadrupole moment Q (Stone, IAEA, INDC(NDS)-0833, 2021). A site's number counts its element's sites in the structure's order.", "Spin–orbit coupling is left out, which can move the gradients at and beside Sb. In our tests it moved some heavy elements' by next to nothing, and Bi's in Bi₂Se₃ by over half.", "The gradients are those of the magnetic state, whose order, uneven filling of the orbitals or slight distortion can give a site a gradient or an asymmetry that the structure's symmetry forbids. Where it makes a site's atoms differ, the largest is given. An NQR line leaves out the hyperfine field of that order, which would split it."], "caution": "Some of these results are doubtful; see the notes after them.", "structure": {"cell": {"a": 8.218, "c": 4.81}, "sites": [["Ca", "3f", 0.4116, 0, 0], ["Ca", "3g", 0.7497, 0, 0.5], ["Al", "1a", 0, 0, 0], ["Sb", "2d", "1/3", "2/3", 0.5]], "relaxed_in": "r²SCAN+rVV10", "starting_structure": "a calculated one from the Alexandria database"}, "values": {"sites": {"Ca1": {"Vzz_1e21_V_per_m2": -0.56, "asymmetry": 0.98, "isotope": "43Ca", "quadrupole_coupling_size_MHz": 0.551, "highest_NQR_line_MHz": 0.106}, "Ca2": {"Vzz_1e21_V_per_m2": 2.13, "asymmetry": 0.32, "isotope": "43Ca", "quadrupole_coupling_size_MHz": 2.1, "highest_NQR_line_MHz": 0.446}, "Al": {"Vzz_1e21_V_per_m2": -2.55, "asymmetry": 0.0, "isotope": "27Al", "quadrupole_coupling_size_MHz": 9.05, "highest_NQR_line_MHz": 2.71}, "Sb": {"Vzz_1e21_V_per_m2": 5.21, "asymmetry": 0.0, "Vzz_axis": "along c", "isotope": "121Sb", "quadrupole_coupling_size_MHz": 68.4, "highest_NQR_line_MHz": 20.5}}}, "ground_state": {"method": "r²SCAN+rVV10", "program": "dft", "energy_above_hull_meV_per_atom": 30, "magnetic_order": "ferromagnetic", "kind_of_order_is_decided_in_this_method": false}, "notes_on_the_results": {"notes": ["By Löwdin's projections, Sb's p orbital along the axis of Vzz holds 1.42 electrons, and the two across it 1.43 each on average. These counts move charge from anions to cations, so they compare only between sites with like neighbours, and to about 0.03 electron. In our tests an imbalance of under 0.2 electron followed the gradient poorly.", "At Ca1, Ca2 and Al, a coarser mesh of k-points may change the gradient by up to a quarter, or by 0.04 × 10²¹ V/m² where it is small.", "Where the asymmetry is near 1, Vzz's sign and axis say little.", "The remaining notes are on the crystal's structure and ground state.", "The magnetic order is undecided, since a rougher run with opposed spins, which are slight within the atomic spheres, ended near or below parallel spins and wasn't followed up. DFT often gives a metal weak moments that the real one lacks, so this one's may not be real."]}, "run_times": {"this_property": ["r²SCAN+rVV10 single point with electric field gradients, 2 runs (9 atoms, spin-polarised): 57 s (832 k-points) and 89 s (1,700 k-points) on 16 vCPUs (AMD EPYC).", "r²SCAN+rVV10 single point (9 atoms, 360 k-points, spin-polarised): 48 s on 16 vCPUs (AMD EPYC).", "Together these used 52 vCPU-minutes."]}}